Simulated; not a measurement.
{"conductor": "W (bcc)", "boundary": "Σ3 (111)[1-10] symmetric tilt boundary", "disorientation_deg": 60.0, "guest": "Ru", "series": ["The resistance that guests add to the Σ3 (111)[1-10] symmetric tilt boundary of W (bcc)", "The resistance that Ru adds to conductors' grain boundaries"], "method": "Landauer transmission at zero bias between two semi-infinite perfect crystals, from plane-wave PAW DFT in our DFT code, in r²SCAN, PBEsol, LAK (the meta-GGA of Lebeda, Aschebrock and Kümmel) and PBEsol+SOC (with spin–orbit coupling), all on one structure. The junction's potential comes from a slab of 53 atoms, with about 15 Å or more of each crystal, k-points that span 38 Å or more, a Gaussian smearing of 0.1 eV and no search for lower electronic states. Each crystal's potential comes from a bulk run of its own. The plane waves fade out smoothly around 450 eV in r²SCAN, 360 eV in PBEsol, 570 eV in LAK and 360 eV in PBEsol+SOC. The conductance per area, G, is averaged over the electrons' energies at 300 K, with the atoms at rest, and is summed over 1,292 inequivalent k-points in r²SCAN, which the program refined. With G₁ and G₂ the perfect crystals' ballistic conductances, the specific resistance is 1/G − (1/G₁ + 1/G₂)/2, a formula that takes the arriving electrons' directions to be randomised. 1 fΩ m² is 10⁻¹⁵ Ω m². Those sizes and methods are of the cell with 5.75 guests per nm². The clean boundary has the same cutoffs, in its own repeat.", "structure_found_by": "The clean boundary is flat, ordered and at 0 K. 3,312 trials on interatomic potentials, ranked by the learned potential PET-MAD, proposed its forms. r²SCAN relaxed the best in a periodic bicrystal, whose boundaries are about 14 Å apart, and this is the lowest that ended soundly, or the simplest that ties with it. It was then set between two perfect crystals at r²SCAN's lattice, which were held at the offset of that bicrystal's grains, and r²SCAN relaxed the 20 Å between them again, in a slab with about 7 Å or more of each. At 1.44 guests per nm², a learned potential proposed the guest's sites, r²SCAN relaxed 6 of them, and the lowest sound one was taken. Each denser cell starts from that site in a smaller repeat, with no new search, so it needn't be the lowest form at its coverage, and whether it would form wasn't calculated. Every cell was relaxed as a bicrystal with guests at one of its two boundaries, whose grains could part and slide, and then between perfect crystals as the clean one was. The guests are an ordered array, and not a random one. The dilute guest had no moment over 0.1 μB, so no cell has spin.", "tests": "On 15 ordered grain boundaries in 11 conductors, 25 Å of each crystal in the slab changed the resistance by at most 0.5%. Relaxing a region about 10 Å thicker around each of those boundaries changed its resistance by at most 2%. As a second code, SIESTA with TBtrans repeated 200 of our smaller ordered boundaries in PBEsol, on the same structures and by the same formula. Of those, 95 had a guest, and 183 were drawn at random. It gave no result on 2 more. Our DFT code's whole resistance differed from SIESTA's by a median 1.3%, and by at most 20%. In seven null tests, in which the guest was the host's own atom in a shaken supercell, the resistance came within 1.5% of the clean boundary's, and our margin for a real change is twice that. Without the refined run, what the guests add in the main method moved by a median 0.2% of the clean boundary's resistance, and by at most 3%, in 51 cells of 19 cases. A null test at copper's coherent twin was then 3.6% off, so without that run the margin is 7% at a boundary that reflects under a tenth.", "lab_check": "We found no usable measurement of what a known amount of an impurity adds to a boundary's resistance. On elemental metals' clean boundaries this method missed its lab check, as in earlier studies, since real polycrystals resisted up to several times as much.", "the_dilute_site": {"about": "In r²SCAN, PBEsol and RPBE, on r²SCAN's structures, scaled to each method's lattice, at a fixed length and at 0 K. A negative energy favours the boundary over the guest's lowest site in the bulk. In 20 tests, twice the area moved such an energy by about 0.04 eV on average (3 to 6% of the mean size), and by 0.2 eV at most. The lab check above isn't of these energies.", "sort": "in place of W", "distance_from_the_boundary's_plane_A": 1.37, "segregation_energy_eV": {"r²SCAN": -1.54, "PBEsol": -1.47, "RPBE": -1.4}}, "by_coverage": [{"guests_per_nm2": 1.44, "guests'_spacing_along_their_rows_and_between_those_A": [9.0, 7.7], "doubts": ["Some of these results are doubtful; see the notes after them."], "results": {"r²SCAN": {"specific_resistance_fOhm_m2": 1.49, "conductance_per_fOhm_m2": 0.3738, "perfect_crystal's_ballistic_conductance_per_fOhm_m2": 0.845, "percent_of_channels_reflected": 55.8, "program's_estimate_of_the_k_sum's_error_in_the_conductance_percent": 1.0}, "PBEsol": {"specific_resistance_fOhm_m2": 1.4, "conductance_per_fOhm_m2": 0.4033, "perfect_crystal's_ballistic_conductance_per_fOhm_m2": 0.93, "percent_of_channels_reflected": 56.6, "program's_estimate_of_the_k_sum's_error_in_the_conductance_percent": 0.9}, "LAK": {"specific_resistance_fOhm_m2": 1.73, "conductance_per_fOhm_m2": 0.3243, "perfect_crystal's_ballistic_conductance_per_fOhm_m2": 0.737, "percent_of_channels_reflected": 56.0, "program's_estimate_of_the_k_sum's_error_in_the_conductance_percent": 0.9}, "PBEsol+SOC": {"specific_resistance_fOhm_m2": 1.46, "conductance_per_fOhm_m2": 0.3675, "perfect_crystal's_ballistic_conductance_per_fOhm_m2": 0.792, "percent_of_channels_reflected": 53.6, "program's_estimate_of_the_k_sum's_error_in_the_conductance_percent": 0.9}}, "clean_boundary's_specific_resistance_fOhm_m2": {"r²SCAN": 1.47, "PBEsol": 1.41, "LAK": 1.67, "PBEsol+SOC": 1.44}, "added_resistance_fOhm_m2": {"r²SCAN": 0.02, "PBEsol": -0.01, "LAK": 0.05, "PBEsol+SOC": 0.02}, "added_as_percent_of_the_clean": {"r²SCAN": 2, "PBEsol": -1, "LAK": 3, "PBEsol+SOC": 1}, "agreement": "The change is within our margin of 3% in some of the methods.", "in_r²SCAN": {"guest's_neighbours_within_1.25_times_its_shortest_bonds_A": {"W": [2.46, 2.52, 2.64, 2.64, 2.64, 2.95, 2.95, 2.95, 2.97, 2.97, 2.97]}, "widening_over_the_clean_boundary_A": -0.06, "grains'_slide_from_the_start_A": 0.0, "largest_change_in_a_distance_under_3.5_A_from_the_start_A": 0.01, "guest's_Bader_charge_e": -0.99}, "notes_on_the_results": {"doubts": ["In r²SCAN and PBEsol and LAK and PBEsol+SOC this cell or the clean one lacks the second, refined self-consistent run, so their difference is less sure."]}}, {"guests_per_nm2": 2.87, "guests'_spacing_along_their_rows_and_between_those_A": [4.5, 7.8], "doubts": ["Some of these results are doubtful; see the notes after them."], "results": {"r²SCAN": {"specific_resistance_fOhm_m2": 1.54, "conductance_per_fOhm_m2": 0.3666, "perfect_crystal's_ballistic_conductance_per_fOhm_m2": 0.845, "percent_of_channels_reflected": 56.6, "program's_estimate_of_the_k_sum's_error_in_the_conductance_percent": 0.8}, "PBEsol": {"specific_resistance_fOhm_m2": 1.43, "conductance_per_fOhm_m2": 0.3989, "perfect_crystal's_ballistic_conductance_per_fOhm_m2": 0.93, "percent_of_channels_reflected": 57.1, "program's_estimate_of_the_k_sum's_error_in_the_conductance_percent": 0.9}, "LAK": {"specific_resistance_fOhm_m2": 1.8, "conductance_per_fOhm_m2": 0.3163, "perfect_crystal's_ballistic_conductance_per_fOhm_m2": 0.736, "percent_of_channels_reflected": 57.0, "program's_estimate_of_the_k_sum's_error_in_the_conductance_percent": 0.7}, "PBEsol+SOC": {"specific_resistance_fOhm_m2": 1.53, "conductance_per_fOhm_m2": 0.3578, "perfect_crystal's_ballistic_conductance_per_fOhm_m2": 0.792, "percent_of_channels_reflected": 54.8, "program's_estimate_of_the_k_sum's_error_in_the_conductance_percent": 0.9}}, "clean_boundary's_specific_resistance_fOhm_m2": {"r²SCAN": 1.47, "PBEsol": 1.41, "LAK": 1.67, "PBEsol+SOC": 1.44}, "added_resistance_fOhm_m2": {"r²SCAN": 0.07, "PBEsol": 0.02, "LAK": 0.13, "PBEsol+SOC": 0.09}, "added_as_percent_of_the_clean": {"r²SCAN": 5, "PBEsol": 1, "LAK": 8, "PBEsol+SOC": 6}, "agreement": "The change is within our margin of 3% in some of the methods.", "in_r²SCAN": {"guest's_neighbours_within_1.25_times_its_shortest_bonds_A": {"W": [2.44, 2.5, 2.63, 2.63, 2.63, 2.95, 2.95, 2.95, 2.97, 2.97, 2.97]}, "widening_over_the_clean_boundary_A": -0.13, "grains'_slide_from_the_start_A": 0.01, "largest_change_in_a_distance_under_3.5_A_from_the_start_A": 0.08, "guest's_Bader_charge_e": -0.99}, "notes_on_the_results": {"doubts": ["The methods differ by more than twofold on what the guest adds, so its size is unsettled.", "In r²SCAN and PBEsol and LAK and PBEsol+SOC this cell or the clean one lacks the second, refined self-consistent run, so their difference is less sure."]}}, {"guests_per_nm2": 5.75, "guests'_spacing_along_their_rows_and_between_those_A": [4.5, 3.9], "doubts": ["Some of these results are doubtful; see the notes after them."], "results": {"r²SCAN": {"specific_resistance_fOhm_m2": 2.37, "conductance_per_fOhm_m2": 0.2815, "perfect_crystal's_ballistic_conductance_per_fOhm_m2": 0.844, "percent_of_channels_reflected": 66.7, "program's_estimate_of_the_k_sum's_error_in_the_conductance_percent": 0.9}, "PBEsol": {"specific_resistance_fOhm_m2": 2.05, "conductance_per_fOhm_m2": 0.3203, "perfect_crystal's_ballistic_conductance_per_fOhm_m2": 0.929, "percent_of_channels_reflected": 65.5, "program's_estimate_of_the_k_sum's_error_in_the_conductance_percent": 0.7}, "LAK": {"specific_resistance_fOhm_m2": 3.01, "conductance_per_fOhm_m2": 0.2291, "perfect_crystal's_ballistic_conductance_per_fOhm_m2": 0.736, "percent_of_channels_reflected": 68.9, "program's_estimate_of_the_k_sum's_error_in_the_conductance_percent": 0.7}, "PBEsol+SOC": {"specific_resistance_fOhm_m2": 2.29, "conductance_per_fOhm_m2": 0.2822, "perfect_crystal's_ballistic_conductance_per_fOhm_m2": 0.795, "percent_of_channels_reflected": 64.5, "program's_estimate_of_the_k_sum's_error_in_the_conductance_percent": 0.8}}, "clean_boundary's_specific_resistance_fOhm_m2": {"r²SCAN": 1.47, "PBEsol": 1.41, "LAK": 1.67, "PBEsol+SOC": 1.44}, "added_resistance_fOhm_m2": {"r²SCAN": 0.9, "PBEsol": 0.64, "LAK": 1.33, "PBEsol+SOC": 0.84}, "added_as_percent_of_the_clean": {"r²SCAN": 61, "PBEsol": 45, "LAK": 80, "PBEsol+SOC": 58}, "agreement": "All 4 methods with a value have it raise the resistance, by 45% to 80%.", "in_r²SCAN": {"guest's_neighbours_within_1.25_times_its_shortest_bonds_A": {"W": [2.41, 2.41, 2.59, 2.59, 2.59, 2.94, 2.94, 2.94, 2.95, 2.95, 2.95]}, "widening_over_the_clean_boundary_A": -0.26, "grains'_slide_from_the_start_A": 0.01, "largest_change_in_a_distance_under_3.5_A_from_the_start_A": 0.59, "guest's_Bader_charge_e": -1.0}, "notes_on_the_results": {"doubts": ["In r²SCAN and PBEsol and LAK and PBEsol+SOC this cell or the clean one lacks the second, refined self-consistent run, so their difference is less sure."]}}], "the_boundary": {"about": "In r²SCAN, for the clean boundary in the periodic bicrystal. A bond joins atoms within 3.83 Å. An atom is disturbed if its neighbours lie, as a root mean square, over a tenth of the shortest bond from their places in either grain.", "lattice_constants_A": [3.169, 3.169, 3.169], "energy_J_m2": 2.584, "excess_volume_A3_per_A2": 0.36, "repeat's_area_A2": 17.4, "the_boundary's_plane_is": "a mirror", "disturbed_atoms_per_nm2": 28.7, "net_bonds_missing_per_nm2": 23.0, "shortest_distances_A": {"bicrystal": {"W–W": 2.49}, "bulk": {"W–W": 2.74}}}, "structure_at_5.75_guests_per_nm2": {"guest's_place_among_the_atoms_between_counted_from_0": 8, "repeat_in_the_plane_A": [[4.4816, 0.0, 0.0], [2.2408, 3.8812, 0.0]], "lower_crystal": {"fills_the_heights_below_A": 4.293, "vectors_A": [[2.2408, -3.8812, 0.0], [4.4816, 0.0, 0.0], [2.2408, -1.2937, 0.9148]], "atoms_A": [["W", 2.237, 1.3, 7.494]]}, "atoms_between_A": [["W", 2.237, 1.3, 4.749], ["W", 4.478, 0.006, 5.673], ["W", 4.478, 2.593, 6.578], ["W", 2.237, 1.299, 7.485], ["W", 4.477, 0.005, 8.429], ["W", 4.477, 2.593, 9.32], ["W", 2.236, 1.299, 10.177], ["W", 4.477, 0.005, 11.192], ["Ru", 2.236, 1.298, 12.585], ["W", 4.477, 2.592, 12.548], ["W", 4.476, 0.004, 13.994], ["W", 2.235, 1.297, 14.994], ["W", 4.476, 2.591, 15.858], ["W", 4.476, 0.003, 16.735], ["W", 2.235, 1.297, 17.684], ["W", 4.476, 2.591, 18.586], ["W", 4.476, 0.003, 19.503], ["W", 2.235, 1.297, 20.425], ["W", 4.476, 2.591, 21.345], ["W", 4.476, 0.003, 22.252], ["W", 2.235, 1.297, 23.167]], "upper_crystal": {"fills_the_heights_above_A": 23.622, "vectors_A": [[-2.2408, 3.8812, 0.0], [-4.4816, 0.0, 0.0], [-2.2408, 1.2937, 0.9148]], "atoms_A": [["W", 2.235, 1.297, 20.42]]}}, "run_times": ["r²SCAN relaxation between two leads, in our DFT code, 2 runs (37 atoms): 25 to 95 s each on 16 vCPUs (AMD EPYC, AMD EPYC 9755).", "r²SCAN relaxation of a bicrystal and its third vector, in our DFT code, 2 runs (120 atoms): 61 to 280 s each on 32 vCPUs (AMD EPYC 9755, Intel Xeon).", "r²SCAN relaxation between two leads, in our DFT code (148 atoms): 382 s on 32 vCPUs (AMD EPYC 9755).", "r²SCAN transmission in our DFT code, 2 runs (106 to 212 atoms): 161 to 476 s each on one H100.", "PBEsol transmission in our DFT code, 2 runs (106 to 212 atoms): 147 to 441 s each on one H100.", "LAK transmission in our DFT code, 2 runs (106 to 212 atoms): 183 to 565 s each on one H100.", "PBEsol+SOC transmission in our DFT code, 4 runs (53 to 212 atoms): 54 to 2,513 s each on one H100.", "r²SCAN transmission in our DFT code, 2 runs (53 atoms): 954 to 2,287 s each on 16 vCPUs (Intel Xeon).", "PBEsol transmission in our DFT code, 2 runs (53 atoms): 247 to 833 s each on 16 vCPUs (AMD EPYC, Intel Xeon).", "LAK transmission in our DFT code, 2 runs (53 atoms): 334 to 2,791 s each on 16 vCPUs (Intel Xeon).", "r²SCAN relaxation of a bicrystal and its third vector, in our DFT code, 4 runs (30 to 60 atoms): 9 to 130 s each on 16 vCPUs (AMD EPYC, Intel Xeon).", "r²SCAN relaxation between two leads, in our DFT code (74 atoms): 16 s on one H100."]}